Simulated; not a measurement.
{"formula": "Li3DySb2", "space_group": "P-3m1", "property": "surface energy and work function", "of": {"face": "(1 0 -1 0)", "termination": "Li (out of LiSb), with Sb (out of LiSb) at 1.31 Å and LiDy at 2.61 Å beneath it as cut"}, "method": {"name": "r²SCAN on a slab", "program": "our DFT code", "known_error": "In our r²SCAN tests, work functions were 0.2 eV too low on average and up to 0.7 (37 faces of 16 crystals), and five elements' mean surface energies within 21% of measurement; compounds' are untested."}, "notes": ["The surface stress is rough: in our test on one face of a metal, it went from 0.8 to 1.9 N/m with the mesh and the thickness.", "The cut isn't flat, but goes round some atoms.", "The cut breaks 18.5 Li–Sb (2.72 to 3.18 Å), 12.3 Li–Dy (3.64 Å), 12.3 Li–Li (2.82 Å) and 6.2 Dy–Sb (3.16 Å) bonds per nm², for the two new faces together.", "The slab is bare and stoichiometric. A learned potential (PET-OMat) chose its cut and starting positions, from which r²SCAN relaxed it. A reconstruction may have been missed, and no other thickness was tried.", "The values leave out spin–orbit coupling.", "The remaining notes are on the crystal's structure and ground state.", "Dy is calculated as trivalent, with its 4f electrons held in the core, so their moment and levels are left out. Its PAW file is pslibrary's, regenerated with an added f projector that was set by agreement with VASP.", "The ground state's values with spin–orbit coupling are our DFT code's without it, plus the changes that VASP finds in r²SCAN, since our DFT code can't add it with our PAW files that hold 4f electrons in the core."], "caution": "Some of these results are doubtful; see the notes after them.", "values": {"surface_energy_J_per_m2": 0.77, "work_function_eV": null, "tensile_surface_stress_averaged_over_directions_N_per_m": 0.7, "outer_atoms_move_out_from_slab_middle_A": {"Li": 0.09}}, "structure": {"cell": {"a": 4.527, "c": 7.172}, "sites": [["Li", "1a", 0, 0, 0], ["Li", "2d", "1/3", "2/3", 0.1475], ["Dy", "1b", 0, 0, 0.5], ["Sb", "2d", "1/3", "2/3", 0.7479]], "relaxed_in": "r²SCAN", "starting_structure": "a calculated one from the Materials Project", "slab": {"atoms": 24, "thickness_A": 15.7, "surface_cell": {"a": 4.53, "b": 7.17, "gamma": 90.0}}}, "ground_state": {"method": "r²SCAN", "program": "our DFT code", "energy_above_hull_meV_per_atom": 0, "magnetic_order_without_4f_moments": "none"}, "notes_on_the_results": {"notes": ["The crystal has next to no gap, but the slab has one of 0.40 eV, and its Fermi level is taken at the middle of that. So its levels are unreliable, and aren't given as values.", "The remaining notes are on the crystal's structure and ground state.", "The ground state's bands, in r²SCAN, touch or overlap only slightly, and that functional can close a real gap."]}, "run_times": {"this_property": ["The learned potential PET-OMat, first guess at the structure, which DFT may not use (6 atoms): 10 s on 4 vCPUs (AMD EPYC).", "The learned potential PET-OMat, screening and relaxations of candidate slabs, 3 runs (at most 112 atoms): from 27 s (1 face) to 4.6 min (13 faces) on 16 vCPUs (AMD EPYC), summing to 6.3 min.", "Our DFT code, r²SCAN relaxation in a fixed cell, 4 runs (cell with vacuum): from 22 s (24 atoms, 40 k-points, 4 steps) to 76 s (60 atoms, 20 k-points, 4 steps) on 16 vCPUs (AMD EPYC), summing to 3.2 min.", "Our DFT code, r²SCAN single point, 6 runs: from 23 s (24 atoms, 84 k-points, cell with vacuum) to 1.8 min (60 atoms, 42 k-points, cell with vacuum) on 16 vCPUs (AMD EPYC), summing to 4.7 min.", "Our DFT code, r²SCAN single point, 2 runs (6 atoms): 61 s (1,596 k-points) and 63 s (1,632 k-points) on 4 vCPUs (AMD EPYC).", "Our DFT code, r²SCAN single point with band energies, 3 runs (cell with vacuum): from 28 s (24 atoms, 84 k-points, bands at 22 k-points) to 2.2 min (60 atoms, 42 k-points, bands at 17 k-points) on 16 vCPUs (AMD EPYC), summing to 3.3 min.", "Together these used 4.8 vCPU-hours.", "These runs were for 4 cuts of its faces together."]}}